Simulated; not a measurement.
{"formula": "W10O29", "space_group": "P2/m", "property": "relaxed structure and ground state", "method": {"name": "PBE0", "program": "dft", "in_general": "The crystal is relaxed with density functional theory in a plane-wave PAW code, using PBE0, a hybrid functional with a quarter of exact exchange, with spin. DFT starts from a learned potential's guess (PET-MAD or PET-OMat) where that lies near the starting structure, and from the starting structure too where the guess goes far. A few collinear magnetic orders are tried wherever a moment survives, and the relaxation keeps the starting symmetry unless such an order lowers it. All this is at 0 K, for perfectly ordered crystals, without zero-point energy, spin–orbit coupling, a Hubbard U or long-range dispersion forces. Here r²SCAN relaxes each crystal first and searches its magnetic orders. PBE0 then relaxes it again on a coarser k-mesh, and its energy is corrected to the usual mesh by the change that r²SCAN shows between the two. In HSE06, where we tested it, that leaves an error of about 2 meV per atom in an insulator, and up to 20 in a metal. Where both functionals give a crystal no moments and a gap of over 0.15 eV, and r²SCAN shows that the coarser mesh displaces its structure, that is corrected in the same way."}, "notes": ["PBE0 began from r²SCAN's result, and ran on a coarser k-mesh. Its energy is corrected to the usual mesh by the change that r²SCAN shows between the two, which in a metal leaves it uncertain by 5 to 20 meV per atom."], "structure": {"cell": {"a": 12.022, "b": 3.763, "c": 23.672, "beta": 94.18}, "sites": [["W", "2m", 0.0177, 0, 0.8239], ["W", "2m", 0.1118, 0, 0.329], ["W", "2m", 0.1437, 0, 0.9735], ["W", "2m", 0.1775, 0, 0.6195], ["W", "2m", 0.2342, 0, 0.4853], ["W", "2m", 0.2705, 0, 0.1226], ["W", "2m", 0.3089, 0, 0.7737], ["W", "2m", 0.3987, 0, 0.2752], ["W", "2m", 0.4364, 0, 0.9256], ["W", "2m", 0.475, 0, 0.5684], ["O", "1a", 0, 0, 0], ["O", "1d", 0.5, 0, 0], ["O", "2m", 0.0351, 0, 0.6383], ["O", "2m", 0.0502, 0, 0.2592], ["O", "2m", 0.082, 0, 0.8953], ["O", "2m", 0.1252, 0, 0.5321], ["O", "2m", 0.1265, 0, 0.1534], ["O", "2m", 0.1629, 0, 0.7914], ["O", "2m", 0.1708, 0, 0.4165], ["O", "2m", 0.2093, 0, 0.0505], ["O", "2m", 0.2502, 0, 0.6868], ["O", "2m", 0.2578, 0, 0.3121], ["O", "2m", 0.292, 0, 0.9479], ["O", "2m", 0.3205, 0, 0.5749], ["O", "2m", 0.3349, 0, 0.2062], ["O", "2m", 0.3708, 0, 0.8442], ["O", "2m", 0.4013, 0, 0.4796], ["O", "2m", 0.4177, 0, 0.1029], ["O", "2m", 0.4559, 0, 0.7419], ["O", "2m", 0.4657, 0, 0.3626], ["O", "2n", 0.0167, 0.5, 0.8185], ["O", "2n", 0.1129, 0.5, 0.3381], ["O", "2n", 0.1446, 0.5, 0.973], ["O", "2n", 0.1782, 0.5, 0.6112], ["O", "2n", 0.253, 0.5, 0.4882], ["O", "2n", 0.2716, 0.5, 0.1276], ["O", "2n", 0.308, 0.5, 0.7658], ["O", "2n", 0.4002, 0.5, 0.2846], ["O", "2n", 0.4372, 0.5, 0.9229], ["O", "2n", 0.4731, 0.5, 0.5623]], "relaxed_in": "PBE0", "starting_structure": "a measured one from the Crystallography Open Database", "before_relaxation": {"space_group": "P2/m", "cell": {"a": 12.1, "b": 3.78, "c": 23.4, "beta": 95}, "sites": [["W", "2m", 0.019, 0, 0.822], ["W", "2m", 0.11, 0, 0.331], ["W", "2m", 0.147, 0, 0.974], ["W", "2m", 0.178, 0, 0.618], ["W", "2m", 0.24, 0, 0.483], ["W", "2m", 0.273, 0, 0.128], ["W", "2m", 0.308, 0, 0.771], ["W", "2m", 0.403, 0, 0.28], ["W", "2m", 0.437, 0, 0.923], ["W", "2m", 0.47, 0, 0.568], ["O", "1a", 0, 0, 0], ["O", "1d", 0.5, 0, 0], ["O", "2m", 0.034, 0, 0.643], ["O", "2m", 0.046, 0, 0.255], ["O", "2m", 0.083, 0, 0.898], ["O", "2m", 0.105, 0, 0.525], ["O", "2m", 0.127, 0, 0.153], ["O", "2m", 0.163, 0, 0.796], ["O", "2m", 0.175, 0, 0.407], ["O", "2m", 0.21, 0, 0.051], ["O", "2m", 0.243, 0, 0.694], ["O", "2m", 0.257, 0, 0.306], ["O", "2m", 0.292, 0, 0.948], ["O", "2m", 0.313, 0, 0.578], ["O", "2m", 0.338, 0, 0.204], ["O", "2m", 0.372, 0, 0.847], ["O", "2m", 0.4, 0, 0.474], ["O", "2m", 0.418, 0, 0.103], ["O", "2m", 0.452, 0, 0.745], ["O", "2m", 0.467, 0, 0.356], ["O", "2n", 0.019, 0.5, 0.822], ["O", "2n", 0.11, 0.5, 0.331], ["O", "2n", 0.147, 0.5, 0.974], ["O", "2n", 0.178, 0.5, 0.618], ["O", "2n", 0.24, 0.5, 0.483], ["O", "2n", 0.273, 0.5, 0.128], ["O", "2n", 0.308, 0.5, 0.771], ["O", "2n", 0.403, 0.5, 0.28], ["O", "2n", 0.437, 0.5, 0.923], ["O", "2n", 0.47, 0.5, 0.568]]}}, "values": {"volume_Å3_per_atom": 13.69, "density_g_per_cm3": 7.16, "formation_energy_eV_per_atom": -2.112, "band_gap_eV": 0.0, "magnetic_order": "none"}, "measured": ["Measured at an unlisted temperature: a = 12.100 Å, b = 3.780 Å, c = 23.400 Å and β = 95.00° (Arkiv foer Kemi 1, 513, 1949; COD 1538317). The relaxed volume is 0.2% larger. In the measured cell, the relaxed fractional coordinates put every atom within 0.29 Å of its measured place. One W atom's nearest neighbours in the measured crystal include O at 1.88 Å, and in the relaxed one those two lie 2.16 Å apart, while another O has come from 1.88 to 1.75 Å."], "notes_on_the_results": {"notes": ["Relaxed W₁₀O₂₉: space group P2/m, 78 atoms in the primitive cell, 13.69 Å³ per atom, 7.16 g/cm³", "Neighbours: W1, W2, W3, W4, W6, W7, W8 and W9 have 6 O at 1.75 to 2.16 Å [WO₆ octahedron, uneven bonds, angles 73 to 101°]. W5 and W10 have 6 O (5 at 1.73 to 2.02 and 1 at 2.22 to 2.29 Å) [WO₆ octahedron, uneven bonds, angles 71 to 108°]. O1, O2, O3, O5, O7, O8, O10, O12, O13, O18, O19, O21, O22, O23, O24, O25, O26, O27, O28, O29 and O30 have 2 W at 1.80 to 1.98 Å (166 to 180° apart). O4, O9, O11, O15, O16 and O20 have 2 W (1 at 1.73 to 1.78 and 1 at 2.03 to 2.16 Å) (170 to 178° apart). O6 has 2 W at 1.78 and 2.12 Å (115° apart). O14 and O17 have 3 W at 1.87 to 2.29 Å. The shortest W–W distance is 3.30 Å.", "DFT ends in this structure both from the starting structure and from a learned potential's guess. Those two relaxations were in r²SCAN, from whose result PBE0 went on.", "Formation energy: −2.112 eV per atom, from bcc W (space group Im-3m) and O₂ molecules.", "Magnetism: no moments. No lower state with moments came from a search in r²SCAN. PBE0 wasn't started with opposed spins, with which it often opens a gap in a salt whose d levels are partly filled. So such a state may lie lower.", "r²SCAN had relaxed the crystal to 13.82 Å³ per atom.", "Band gap (PBE0): none, so it is a metal."]}, "run_times": {"this_calculation": ["The learned potential PET-MAD, first guess at the structure, which DFT may not use (78 atoms): 38 s on 4 vCPUs (AMD EPYC).", "r²SCAN single point, 3 runs (78 atoms): from 4 s (10 k-points, spin-polarised) to 6 s (108 k-points) on one H100 GPU, summing to 14 s.", "r²SCAN single point, 8 runs (78 atoms, 16 k-points, light settings): from 27 s to 3.4 min (spin-polarised) on 4 vCPUs, summing to 14 min.", "r²SCAN single point, 5 runs (78 atoms): from 15 s (6 k-points) to 4.1 min (108 k-points) on 16 vCPUs, summing to 6.9 min.", "r²SCAN relaxation, 2 runs (78 atoms): 5 s (21 k-points, 9 steps) and 9 s (42 k-points, 15 steps) on one H100 GPU.", "r²SCAN+U single point, 20 runs (78 atoms): from 19 s (16 k-points, light settings) to 8.6 min (16 k-points, spin-polarised, light settings) on 16 vCPUs, summing to 55 min.", "r²SCAN+U search for the lowest filling of the orbitals (78 atoms, 4 k-points, spin-polarised, light settings): 6.4 min on 16 vCPUs (AMD EPYC).", "PBE0 single point, 2 runs (78 atoms, 6 k-points): 7.3 to 7.6 min each on 32 vCPUs (AMD EPYC).", "PBE0 relaxation (78 atoms, 6 k-points, 13 steps): 62 min on 32 vCPUs (AMD EPYC).", "Together these used 60 vCPU-hours and 28 s of an H100."]}}